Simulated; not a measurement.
{"formula": "BaIn2Se4", "space_group": "I422", "property": "lattice thermal conductivity", "of": {"temperature_K": 300}, "method": {"name": "the phonons' Boltzmann equation with three-phonon, four-phonon and isotope scattering, and wave-like tunnelling between branches, on forces from r²SCAN+rVV10", "program": "The DFT code, phono3py 4.13 and FourPhonon 1.3, with our own scripts for the force constants", "known_error": "In our test of r²SCAN near 300 K on 44 crystals that are bonded in three dimensions, it lay typically 13% above single crystals' measured values and 50% above polycrystals', and one in ten was off by a factor of 2."}, "notes": ["The crystal is taken as perfectly ordered, and any mixing of its elements on one kind of site, as in a solid solution, would usually lower the conductivity, and greatly if their masses differ widely.", "The conductivity is a mean over directions, for the perfect lattice as it is at 0 K, whether or not that survives to this temperature.", "The force constants were fitted to the forces in 148 randomly displaced supercells, with Born charges found by perturbation theory with r²SCAN.", "The strongest bonds set the cubic forces' share, which says little of a loosely held atom.", "The carriers' medians are weighted by the heat that each mode carries, and that of the free path needn't be the product of the other two. These medians follow whichever modes still carry the heat, so more scattering can raise them.", "The carriers' speed along a direction is only its part that way, and the figures that name no direction are of the mean.", "Branches are counted from the lowest at each wavevector.", "The phonons' mesh has 1,782 wavevectors, and a listed mode's share of the heat is that of all its equivalent wavevectors together. The modes nearest Γ also stand for the longer waves that the mesh misses, so their shares, and those of the lowest frequencies, depend on the mesh.", "Tunnelling between branches is in the conductivity, and is left out of the shares of the heat and of the medians.", "Wavevectors q are in the reciprocal axes of the conventional cell.", "The remaining notes are on the crystal's structure and ground state.", "The gap in r²SCAN+rVV10 is typically 20 to 30% too narrow, by our tests."], "caution": "The crystal's structure or ground state is in some doubt; see the notes after the results.", "values": {"conductivity_W_per_m_K": 1.9, "conductivity_by_axis_W_per_m_K": {"a": 1.2, "b": 1.2, "c": 3.3}, "isotopically_pure_conductivity_W_per_m_K": 1.9, "conductivity_in_100_nm_grains_W_per_m_K": 1.4, "conductivity_by_axis_within_one_100_nm_grain_W_per_m_K": {"a": 0.88, "b": 0.88, "c": 2.6}, "frequency_below_which_heat_is_carried_in_100_nm_grains_cm-1": {"50%": 43, "90%": 95}, "percent_of_heat_by_the_lowest_three_branches_in_100_nm_grains": 54, "lattice_thermal_diffusivity_mm2_per_s": 1.5, "isochoric_heat_capacity_MJ_per_m3_K": 1.29, "heat_carriers": {"median_free_path_nm": 23, "median_speed_km_per_s": 1.7, "median_lifetime_ps": 14, "percent_of_heat_capacity_that_carries_half_the_heat": 2.1}, "heat_carriers_along_the_best_direction": {"median_speed_km_per_s": 1.5, "median_lifetime_ps": 12, "percent_of_heat_capacity_that_carries_half_the_heat": 1.6}, "heat_carriers_along_the_worst_direction": {"median_speed_km_per_s": 1.0, "median_lifetime_ps": 17, "percent_of_heat_capacity_that_carries_half_the_heat": 0.73}, "frequency_below_which_heat_is_carried_cm-1": {"50%": 38, "90%": 85}, "percent_of_heat_by_frequency_cm-1": {"0 to 20": 19, "20 to 40": 34, "40 to 60": 18, "60 to 80": 17, "80 to 100": 5, "100 to 120": 2, "over 120": 5}, "percent_of_heat_by_branch": {"1": 18, "2": 23, "3": 22, "4": 4, "5": 4, "6": 14, "7 to 21": 15}, "modes_that_carry_the_most_heat": [{"branch": 3, "at": "q = (0, 0, 1/11)", "equivalent_wavevectors": 2, "frequency_cm-1": 18, "speed_km_per_s": 3.9, "lifetime_ps": 95, "percent_of_heat": 3.0}, {"branch": 3, "at": "q = (1/9, 0, 1/11)", "equivalent_wavevectors": 8, "frequency_cm-1": 22, "speed_km_per_s": 3.4, "lifetime_ps": 32, "percent_of_heat": 2.8}, {"branch": 2, "at": "q = (1/9, 0, 1/11)", "equivalent_wavevectors": 8, "frequency_cm-1": 13, "speed_km_per_s": 2.0, "lifetime_ps": 80, "percent_of_heat": 2.4}, {"branch": 3, "at": "q = (1/9, 0, 0)", "equivalent_wavevectors": 4, "frequency_cm-1": 14, "speed_km_per_s": 3.0, "lifetime_ps": 58, "percent_of_heat": 2.2}, {"branch": 3, "at": "q = (1/9, 1/9, 1/11)", "equivalent_wavevectors": 8, "frequency_cm-1": 25, "speed_km_per_s": 3.0, "lifetime_ps": 25, "percent_of_heat": 1.5}, {"branch": 2, "at": "q = (1/9, 1/9, 1/11)", "equivalent_wavevectors": 8, "frequency_cm-1": 16, "speed_km_per_s": 1.9, "lifetime_ps": 63, "percent_of_heat": 1.5}, {"branch": 3, "at": "q = (2/9, 1/9, 1/11)", "equivalent_wavevectors": 16, "frequency_cm-1": 32, "speed_km_per_s": 2.4, "lifetime_ps": 20, "percent_of_heat": 1.3}, {"branch": 3, "at": "q = (2/9, 1/9, 2/11)", "equivalent_wavevectors": 16, "frequency_cm-1": 42, "speed_km_per_s": 2.8, "lifetime_ps": 16, "percent_of_heat": 1.3}], "heat_capacity_weighted_anharmonic_linewidth_percent_of_frequency": 2.1, "cubic_forces_at_classical_thermal_displacements_percent_of_harmonic": 20, "four_phonon_percent_of_heat_carrying_phonons_scattering": 10, "tunnelling_percent_of_conductivity": 5}, "structure": {"cell": {"a": 8.036, "c": 6.711}, "sites": [["Ba", "2a", 0, 0, 0], ["In", "4c", 0, 0.5, 0], ["Se", "8j", 0.1755, 0.6755, 0.25]], "relaxed_in": "r²SCAN+rVV10", "starting_structure": "a calculated one from the Alexandria database"}, "ground_state": {"method": "r²SCAN+rVV10", "program": "dft", "energy_above_hull_meV_per_atom": 28, "magnetic_order": "none"}, "notes_on_the_results": {"notes": ["The conductivity would be 11% higher without four-phonon scattering, and unchanged in the relaxation-time approximation.", "Our own correction for the longest sound waves, which phono3py's mesh samples poorly, gives 7% of the conductivity.", "The grains' walls are taken to scatter every phonon. The conductivity in grains includes 0.09 W/(m K) of tunnelling, which was calculated again with the walls' scattering added to the modes' widths. The values by axis within one grain include tunnelling.", "Tunnelling isn't calculated again for the mean values without four-phonon scattering and with one isotope of each element, but is held at 0.09 W/(m K).", "By the fitted force constants, the lowest optical mode at Γ is 37 cm⁻¹, with 56% of its kinetic energy on Ba and 36% on Se; and the lowest mode of the waves that double the cell, at q = (1/2, 1/2, 0), is 33 cm⁻¹, moving the atoms mostly along c, with 59% of its kinetic energy on Se and 41% on In. Under 40 cm⁻¹ the fit can be off by tens of cm⁻¹, and can hide a weak instability. A mode can be low because its atoms are heavy, so these shares needn't show which atom is held most loosely.", "A separate calculation of its harmonic spectrum, by frozen waves, found no imaginary mode at its own wavevectors.", "The remaining notes are on the crystal's structure and ground state.", "The crystal lies 28 meV per atom above another structure of this formula, one from the Materials Project in space group Fddd."]}, "run_times": {"this_property": ["Drawing of randomly displaced supercells: 1 s on 4 vCPUs (Intel Xeon).", "r²SCAN+rVV10 single point, 110 runs: from 4 s (28 atoms, 2×2×2 k-mesh) to 33 s (35 atoms, 9 k-points) on 16 vCPUs, summing to 21 min.", "r²SCAN+rVV10 single point, 42 runs: from 23 s (21 atoms, 9 k-points) to 31 s (21 atoms, 12 k-points) on 4 vCPUs (Intel Xeon), summing to 19 min.", "r²SCAN DFPT permittivity and Born charges with their ground state (7 atoms, 4×4×4 k-mesh, further k-points of its own for the field's response): 45 s on 4 vCPUs (Intel Xeon).", "phono3py and FourPhonon, phonon Boltzmann transport with three-phonon scattering and randomly sampled four-phonon processes, after a fit of force constants to given forces (7 atoms, 1,782 three-phonon q-points): 2.8 min on 16 vCPUs (AMD EPYC).", "Together these used 7.7 vCPU-hours."]}}